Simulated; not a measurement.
{"formula": "La2SeSF2", "space_group": "P4mm", "property": "effective masses", "method": {"name": "r²SCAN without spin–orbit coupling or phonons, as the bare bands' conductivity masses, averaged over each edge's carriers at 300 K", "program": "The DFT code and BoltzTraP2 26.3.1", "known_error": "In our tests against HSE06 with spin–orbit coupling, r²SCAN's mean masses were 8% off for the electrons of 12 semiconductors and 13% off for the holes of nine, which were mostly too light."}, "notes": ["A carrier's mass is the harmonic mean over directions.", "The distance to the next band is the least at one k-point, among the states within 0.1 eV of the edge.", "The remaining notes are on the crystal's structure and ground state.", "The gap in r²SCAN is typically 20 to 30% too narrow, by our tests."], "values": {"electron_mass_mₑ": 0.49, "electron_masses_by_direction_mₑ": {"in the ab plane": 0.38, "along c": 1.1}, "electron_density_of_states_mass_mₑ": 0.54, "effective_density_of_conduction_states_at_300_K_per_cm3": 9.9e+18, "conduction_bottom_at": "Γ", "distance_to_the_next_conduction_band_eV": 0.99, "hole_mass_mₑ": 1.3, "hole_masses_by_direction_mₑ": {"in the ab plane": 1.3, "along c": 1.3}, "hole_density_of_states_mass_mₑ": 3.5, "effective_density_of_valence_states_at_300_K_per_cm3": 1.7e+20, "valence_top_at": "Γ", "distance_to_the_next_valence_band_eV": 0.0}, "structure": {"cell": {"a": 4.106, "c": 7.08}, "sites": [["La", "1a", 0, 0, 0], ["La", "1b", 0.5, 0.5, 0.4475], ["Se", "1a", 0, 0, 0.5746], ["S", "1b", 0.5, 0.5, 0.8783], ["F", "2c", 0.5, 0, 0.2232]], "relaxed_in": "r²SCAN", "starting_structure": "a calculated one from the Open Quantum Materials Database"}, "ground_state": {"method": "r²SCAN", "program": "dft", "energy_above_hull_meV_per_atom": 14, "magnetic_order": "none"}, "run_times": {"this_property": ["r²SCAN single point with band energies, 7 runs (6 atoms, 72 k-points): from 8 s (bands at 1 k-point) to 23 s (bands at 320 k-points) on 4 vCPUs (AMD EPYC), summing to 2.0 min.", "BoltzTraP2, band interpolation and Boltzmann transport (6 atoms, 4 bands, 673 irreducible k-points): 21 s on 4 vCPUs (Intel Xeon).", "Together these used 9.6 vCPU-minutes."]}}